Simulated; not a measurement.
{"formula": "CaYCuSi3", "space_group": "Fmmm", "property": "orbital make-up of the electronic states", "method": {"name": "r²SCAN, with Löwdin's projections of the states", "program": "our DFT code", "known_error": "In our tests on 61 crystals, our DFT code and VASP agreed within 0.05 eV on a centre and 1 point on a share nine times in ten, but another choice of orbitals often changes a share by 10 to 60% of itself, and typically moves a centre by 0.1 eV, or by 0.3 for an early metal's d and 0.7 for a metal's p."}, "notes": ["Our DFT code projects the states on free atoms' orbitals, made orthogonal by Löwdin's method, and our own script averages over energy, so counts and shares are approximate.", "A shell's centre is the mean energy of the middle 80% of its filled states, over all its element's atoms, and its marks are the means around their 10% and 90% points. Its count includes its share of the bonds, so a formally empty shell has one too.", "Energies are from the Fermi level, and states are counted down to −12 eV, or −17 for Y 4d and Si 3p. A shell may have gaps between its marks, so its centre is a mean and needn't be a level. Weight in a distant band can pull a mark far out, and the centre too.", "Densities of states are of both spins, and are converged to about 5%, except beside narrow peaks and in dips. Those at the Fermi level are averaged over about 0.1 eV, so beside a steep edge they take in its tail.", "The rest of the states lies in shells that aren't named, such as most elements' outer s, or in no orbital, as between the atoms. Most metals' empty p shells aren't projected on, so their neighbours' counts and shares take in part of that weight.", "The empty d shell of Ca is projected on for the shares, and not for the counts.", "The d shells of Ca and Y are wide enough to take in part of the neighbours' states, so their weight in the filled states and at the Fermi level can be too high."], "values": {"filled_shells": {"Y 4d": {"electrons_per_atom": 2.2, "centre_eV": -2.43, "lower_mark_eV": -7.4, "upper_mark_eV": -0.2}, "Cu 3d": {"electrons_per_atom": 9.7, "centre_eV": -3.91, "lower_mark_eV": -4.8, "upper_mark_eV": -2.8}, "Si 3p": {"electrons_per_atom": 3.3, "centre_eV": -3.34, "lower_mark_eV": -7.2, "upper_mark_eV": -1.1}}, "states_at_the_fermi_level_per_eV_per_atom": 0.34, "mean_states_per_eV_per_atom_in_ranges_from_the_fermi_level": {"−1.5 to 0 eV": 0.37, "−0.3 to 0 eV": 0.34, "0 to 0.3 eV": 0.28, "0 to 1.5 eV": 0.29}, "shares_at_the_fermi_level_percent": {"Y 4d": 44, "Si 3p": 25, "Ca 3d": 15, "Cu 3d": 5, "the rest": 11}, "states_at_the_fermi_level_per_eV_per_atom_of_its_element": {"Ca 3d": 0.31, "Y 4d": 0.91, "Cu 3d": 0.094, "Si 3p": 0.17}}, "structure": {"cell": {"a": 8.02, "b": 8.388, "c": 13.817}, "sites": [["Ca", "8h", 0, 0.2462, 0], ["Y", "8f", 0.25, 0.25, 0.25], ["Cu", "8i", 0, 0, 0.3335], ["Si", "8i", 0, 0, 0.1704], ["Si", "16n", 0.2455, 0, 0.4142]], "relaxed_in": "r²SCAN", "starting_structure": "a calculated one from the Open Quantum Materials Database"}, "ground_state": {"method": "r²SCAN", "program": "our DFT code", "energy_above_hull_meV_per_atom": 17, "magnetic_order": "none"}, "notes_on_the_results": {"notes": ["Within 1.5 eV of the Fermi level the density of states, per eV and atom and averaged over about 0.1 eV, is highest (0.60) at −1.45 eV. Within 1.5 eV of the Fermi level it is lowest (0.20) at +1.20 eV."]}, "run_times": {"this_property": ["Our DFT code, r²SCAN single point with density of states, 2 runs (12 atoms, 7×7×7 k-mesh, 12×12×12 k-mesh for the density of states): 23 to 36 s each on 16 vCPUs.", "Of these, the runs added for the analysis of the shells (methods run: r²SCAN) used 9.6 vCPU-minutes.", "Of these, the runs added for the analysis of the Fermi level (methods run: r²SCAN) used 6.1 vCPU-minutes.", "A calculation may also rest on runs that weren't added for it."]}}